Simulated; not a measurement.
{"formula": "Na2CrCl4", "space_group": "P2_1/c", "property": "refractive index and optical absorption", "method": {"name": "r²SCAN+U by independent particles, moved to HSE06's gap, without excitons, local fields, phonons or spin–orbit coupling", "program": "dft", "known_error": "We have no test on magnets, and in our tests on 54 other crystals with direct gaps over 1.2 eV, it missed the refractive index measured below the gap by 3% on average."}, "notes": ["In a magnet one shift for all transitions is crude, and those within an ion's own shell, which colour many such crystals, are missing.", "The onsets share the error of HSE06's gap. In our tests on 44 magnetic insulators of 3d metals, HSE06 missed the measured gap, mostly an edge of absorption, by 0.7 eV on average, and was usually too wide.", "The remaining notes are on the crystal's structure and ground state.", "In our tests on five chlorides and bromides, the gap in r²SCAN with a U was up to 1.5 eV too narrow.", "r²SCAN+U can choose the wrong magnetic order, or give one to a crystal that really has none."], "values": {"refractive_index_at_long_wavelengths": 1.67, "electronic_permittivity": 2.78, "refractive_index_at_589_nm": 1.69, "refractive_index_at_589_nm_by_polarisation": {"at 38° from c": 1.66, "along b": 1.7, "at 41° from a": 1.71}, "birefringence_at_long_wavelengths": 0.045, "birefringence_at_589_nm": 0.048, "abbe_number": 40, "onset_of_direct_absorption_at_1_per_μm_eV": 3.54, "onset_above_band_gap_eV": 0.05, "onset_of_direct_absorption_at_10_per_μm_eV": 6.04, "direct_absorption_at_589_nm_per_μm": 0, "efficiency_of_an_ideal_solar_cell_0.5_μm_thick_by_direct_absorption_percent": 0.9}, "structure": {"cell": {"a": 3.948, "b": 11.529, "c": 6.939, "beta": 92.33}, "sites": [["Na", "4e", 0.4845, 0.1816, 0.5941], ["Cr", "2a", 0, 0, 0], ["Cl", "4e", 0.0106, 0.6963, 0.6158], ["Cl", "4e", 0.44, 0.0473, 0.2421]], "relaxed_in": "r²SCAN+U (U = 1 eV on Cr)", "starting_structure": "a measured one from the Crystallography Open Database"}, "ground_state": {"method": "r²SCAN+U", "program": "dft", "energy_above_hull_meV_per_atom": 4, "magnetic_order": "antiferromagnetic"}, "notes_on_the_results": {"notes": ["Every transition is moved up by 1.67 eV, which makes the least direct gap 3.48 eV, as in HSE06. That is also its band gap.", "The transition across r²SCAN+U's least direct gap is forbidden or nearly so: its Kane energy 2|p|²/m is under 0.01 eV. No transition at that point up to 3.0 eV higher has a mean Kane energy of 1 eV.", "Some polarisation reaches 1 per μm at 3.52 eV, and at 3.61 eV all of them do, a spread of 0.09 eV. The first polarisation lies at 32° from a and the last at 31° from c, 87° apart.", "Up to 10 eV, the mean ε₂, smoothed, has peaks of 0.28 at 3.7 eV, 0.99 at 6.2 eV, 1.3 at 7.3 eV and 2.6 at 9.4 eV."]}, "run_times": {"this_property": ["HSE06 single point with band energies (28 atoms, 12 k-points, bands at 6 k-points, spin-polarised): 50 s on 32 vCPUs (AMD EPYC).", "r²SCAN+U single point with independent-particle optics, 2 runs (28 atoms, 72 k-points, spin-polarised): 38 s (1 k-point for the optics, 67 empty bands) and 34 min (138 empty bands) on 16 vCPUs (AMD EPYC).", "Together these used 9.6 vCPU-hours."]}}